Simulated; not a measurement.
{"formula": "CoGeON", "space_group": "P4/mmm", "property": "magnetocrystalline anisotropy and orbital moments", "method": {"name": "r²SCAN with spin–orbit coupling, in the projected form, by second variation, summed by tetrahedra", "program": "dft", "known_error": "On 20 ferromagnetic metals in our tests, given their measured structures and orders, it had the measured easy direction for 16 and the anisotropy constant within a factor of two for 10, but another order can reverse its sign. r²SCAN has no unique form for spins that can tilt. On 60 random magnets with small cells, in the DFT code but with smearing, older PAW data and coarser k-meshes, the spin–orbit part in its multicollinear form, which we trust less, differed from the projected form's by a median of 21%, and had the other sign for 6. In the projected form, second variation came within 10% of self-consistent runs for 56 of the 58 of those that had both."}, "notes": ["These values belong to the calculated collinear order, which may well not be the real one, and another order would have others.", "In the calculated order, spins are opposed in half of the Co–Co pairs at 3.00 Å and in half at 4.24 Å. The real crystal's pattern can be another.", "The anisotropy is for 0 K, and includes the dipolar energy. We haven't tested the orbital moments against measurements.", "The remaining notes are on the crystal's structure and ground state.", "r²SCAN can give a metal moments that are too large, or that the real one lacks, and can choose the wrong order."], "caution": "The crystal's structure or ground state is in some doubt; see the notes after the results.", "values": {"anisotropy_constant_MJ_per_m3": -7.43, "anisotropy_energy_meV_per_magnetic_atom": -1.8, "easy_plane_at_right_angles_to": "c", "direction_is_clear_of_the_k_point_error": true, "orbital_moments_μB": {"spins along c": {"Co": 0.047}, "spins along [110]": {"Co": 0.092}}}, "structure": {"cell": {"a": 2.995, "c": 4.375}, "sites": [["Co", "1a", 0, 0, 0], ["Ge", "1d", 0.5, 0.5, 0.5], ["O", "1c", 0.5, 0.5, 0], ["N", "1b", 0, 0, 0.5]], "relaxed_in": "r²SCAN", "starting_structure": "a calculated one from the Open Quantum Materials Database"}, "ground_state": {"method": "r²SCAN", "program": "dft", "energy_above_hull_meV_per_atom": 530, "magnetic_order": "antiferromagnetic"}, "notes_on_the_results": {"notes": ["Spin–orbit coupling is added to the collinear state by second variation. In r²SCAN the spin moments within atomic spheres are Co ±2.29, O ±0.10 μB.", "The spins lie in the plane at right angles to c. Along c they cost 1.82 meV per magnetic atom more, so K = −7.43 MJ/m³, to within about 0.03 from the k-points and how they are summed. The order has less symmetry than the crystal, and this is for the domain whose spins are reversed by the shortest step along [1 −1 0] and kept by that along [110].", "In meV per magnetic atom, the energy along [110] less that along c is made of −1.78 from spin–orbit coupling in second variation with smearing, +0.00 from removing the smearing and −0.03 from the dipolar fields between the atoms (without a sample's shape). Half the change in each element's spin–orbit energy is Co −1.78, Ge +0.00, O +0.03, N +0.00. That splits what two elements cause together equally between them, and would add up to the first part if second order were exact.", "Orbital moments are means over a site's atoms, projected on orthogonalised (Löwdin) atomic orbitals, in second variation, and positive where parallel to the atom's spin.", "The dipolar part is summed over the spin density of the run without spin–orbit coupling. It leaves out each atom's field on itself, taking an atom to be all the points that lie nearest to it. With touching spheres as the atoms, it would be −0.04 meV per magnetic atom, in place of −0.03.", "In its projected form, r²SCAN sees the spin density only along the direction that is being tested, so a tilt of the spins away from that direction has no exchange field.", "The finest k-mesh has 2,000 points. The directions' energies are summed on it by tetrahedra, which have no smearing but converge more slowly with the k-mesh. The density, the spin and orbital moments and the elements' shares have a Gaussian smearing of 0.1 eV. The PAW data and the cutoff, of 594 eV, are the defaults of the DFT code.", "The remaining notes are on the crystal's structure and ground state.", "In its magnetic order, a distortion strains the crystal by up to 0.3% and shifts atoms by up to 0.09 Å, which is averaged out in the structure that is given."]}, "run_times": {"this_property": ["r²SCAN single point (16 atoms, 250 k-points, spin-polarised): 36 s on 4 vCPUs (Intel Xeon).", "NumPy and SciPy, dipolar sum over the spin density: 8 s on 4 vCPUs (Intel Xeon).", "r²SCAN single point with force-theorem magnetic anisotropy, continued from the converged state (16 atoms, 250 k-points, 2,000-point k-mesh for the non-self-consistent bands, spin-polarised): 13 min on 4 vCPUs (Intel Xeon).", "Together these used 53 vCPU-minutes."]}}